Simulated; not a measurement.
{"material": "amorphous SiO₂/largely crystalline HfO₂ with an oxide layer of 75% Ge and 25% Be", "family": "dipole layers between amorphous silica and largely crystalline hafnia", "design": {"dopant": "Ge", "codopant": "Be", "share": 25}, "added_cations_1e14_per_cm2": {"Be": 1.81, "Ge": 5.44}, "method": "Learned potentials made this structure. NEP89 quenched the two films, and PET-MAD relaxed them, and then, with every mass set to 25 u, melted the middle of the stack at 5000 K, held it at 3200 K for 4.5 ps, cooled it to 1400 K in 9 ps and then to 100 K, and relaxed it. r²SCAN at 500 eV (PAW, Γ point, dipole correction) then relaxed it for up to 12 steps, towards 0.12 eV/Å. Atoms tagged 0 stayed where the potentials put them, and those tagged 2 moved as one body. The undoped stacks' and crystalline oxides' values were calculated beforehand in the DFT code, with the same PAW files. A threshold shift is the vacuum step of a blank, which is the same stack with a layer of HfO₂, less this stack's.", "check_against_measurements": "This method missed its check: for six elements, differences between mean shifts were 0.32 V off, where 0.25 was allowed and predicting no change gives 0.44. That supports a large change's direction, and not its size. The other quantities are unchecked. No measured shift was compared for Be. No measured shift was compared for Ge.", "limits": "There is no silicon channel, gate metal or fixed charge, and the layer was put at the interface by hand. The potentials have no explicit long-range electrostatics. PET-MAD's energies favour large dipoles more than r²SCAN's do, so it probably exaggerates differences between layers. The slab's free faces can set its gap. The melt's height is fixed by an assumed volume for each oxide, which the added thickness mostly repeats.", "note": "This is one small glass. Its step scatters from glass to glass by 0.6 to 1.2 V, depending on the layer, so only the mean of many is a prediction. A state's shares are as the DFT code divides it among the atoms, and another division would give other shares.", "zero_of_the_shifts": "The blank only adds HfO₂ to HfO₂, which should shift nothing, yet its vacuum step lies 0.26 ± 0.05 V from that of the stack with no layer, for an unknown cause. So the zero of these shifts is unsure by about that much, and those from the blank were mostly more negative than the measured ones. This layer's mean shift is negative from the blank and positive from the stack with no layer, so the calculation doesn't show which way it moves a threshold.", "threshold_shift_of_all_cells_V": {"mean": -0.013, "standard_error": 0.083, "cells": 125, "mean_from_the_stack_with_no_layer": 0.26}, "r2SCAN": {"vacuum_step_hafnia_less_silica_eV": -2.487, "slab_gap_eV": 3.516, "highest_filled_state_shares": {"O": 0.96, "Si": 0.04, "Hf": 0.0, "Ge": 0.0, "Be": 0.0}, "lowest_empty_state_shares": {"O": 0.44, "Si": 0.0, "Hf": 0.52, "Ge": 0.04, "Be": 0.0}, "threshold_shift_V": 0.928, "largest_force_left_eV_per_angstrom": 0.099, "dopants": {"Be": {"effective_coordination_number": 2.9, "oxygen_bond_angstrom": 1.559, "share_of_its_oxygens_on_Si": 0.86, "share_of_its_oxygens_on_Hf": 0.43}, "Ge": {"effective_coordination_number": 3.97, "oxygen_bond_angstrom": 1.756, "share_of_its_oxygens_on_Si": 0.1, "share_of_its_oxygens_on_Hf": 0.81}}, "Si_O_Si_bridges": 43, "oxygens_on_one_Si": 10, "O_O_bonds": 0}, "structure_from_the_learned_potentials": {"cell_angstrom": [10.5, 10.5, 29.0], "elements": "O O Si O O O O Si Si O O Si O O O Si O O Si Si Si O O Si O O O Si O O Si Si O O O O O Si Si O O O Si Si O O Si O O Si O O O O O O O O O Si O Si Si O O O O Si Si O O Si O Hf O Hf O Hf Hf O O Hf Hf O O O O Hf O O O O O O O Hf O Hf O Hf O Hf O O Hf O O Hf O O O Hf O Hf O O O O O Hf O O O Hf O O O O Hf Hf O Hf Hf Hf O O O Hf O O O O O Hf Ge Ge O O O O Ge O Ge O O O O O Ge O Ge O Be O Be O", "tags": "0111010001010011100100100000110011000100101011101110101000011010111101111122111211212222112221121111121221112222222211111211121212211212222112221111111111111111111111", "positions_angstrom": [[2.293, 9.936, 7.309], [9.843, 1.473, 12.231], [6.412, 9.61, 12.048], [2.752, 5.438, 10.898], [10.026, 10.475, 7.514], [3.895, 6.836, 12.893], [7.614, 9.796, 6.205], [3.198, 8.731, 6.714], [0.568, 2.601, 8.782], [6.41, 4.452, 13.289], [9.346, 1.275, 5.417], [4.212, 1.836, 11.225], [1.461, 1.271, 8.789], [9.196, 4.045, 5.548], [6.484, 3.492, 15.844], [6.318, 6.429, 9.876], [9.993, 8.49, 11.434], [6.15, 9.936, 8.361], [1.002, 10.329, 8.208], [10.078, 5.305, 12.745], [3.392, 6.002, 7.59], [3.493, 7.612, 7.867], [1.536, 4.402, 15.298], [0.441, 7.893, 5.914], [5.853, 1.203, 6.399], [0.282, 7.858, 7.556], [1.754, 5.787, 7.657], [6.083, 5.442, 6.856], [8.943, 6.213, 12.06], [6.454, 10.487, 13.399], [0.398, 6.431, 8.366], [9.341, 2.633, 6.338], [4.938, 7.165, 10.368], [3.342, 2.929, 10.469], [2.081, 8.043, 5.642], [0.166, 2.857, 7.24], [4.703, 9.292, 6.232], [2.857, 4.288, 9.802], [6.062, 10.117, 6.744], [10.09, 9.16, 5.333], [6.369, 5.037, 10.702], [6.029, 2.026, 8.86], [4.009, 7.755, 11.575], [9.2, 10.286, 6.109], [0.954, 9.53, 9.626], [1.386, 3.874, 9.274], [0.503, 0.92, 13.202], [9.614, 5.577, 7.77], [1.192, 10.195, 12.369], [6.572, 3.851, 11.764], [9.788, 2.449, 9.778], [6.267, 6.156, 8.299], [4.874, 9.066, 11.978], [4.55, 5.86, 6.389], [3.608, 1.323, 12.588], [10.116, 6.56, 5.402], [7.469, 5.895, 6.083], [5.995, 3.833, 6.86], [8.076, 2.392, 7.317], [5.899, 0.527, 9.53], [4.428, 0.597, 10.189], [9.087, 5.544, 6.194], [9.522, 2.776, 11.331], [3.85, 4.76, 8.56], [1.494, 2.178, 13.681], [2.336, 8.056, 11.259], [7.702, 7.294, 10.082], [0.982, 9.102, 11.161], [6.465, 2.39, 7.342], [8.021, 3.216, 11.598], [0.504, 6.54, 9.938], [8.606, 7.636, 11.405], [3.052, 6.989, 19.937], [6.335, 3.183, 18.101], [4.732, 0.492, 21.658], [8.224, 1.754, 23.237], [1.034, 3.282, 17.59], [0.928, 6.55, 19.69], [4.387, 5.434, 19.424], [6.47, 2.905, 23.666], [10.257, 4.674, 19.959], [8.825, 0.786, 16.145], [9.97, 4.34, 22.134], [1.711, 0.971, 19.018], [4.731, 5.742, 21.652], [9.977, 0.464, 23.611], [1.22, 0.498, 21.653], [4.726, 7.002, 23.234], [7.128, 6.272, 16.102], [5.096, 0.781, 15.414], [9.979, 8.155, 23.664], [8.227, 8.47, 21.85], [4.729, 8.469, 21.845], [6.563, 9.892, 19.912], [3.761, 3.673, 14.0], [4.725, 1.754, 23.237], [6.459, 2.022, 19.832], [3.265, 8.366, 18.518], [9.919, 5.798, 16.721], [8.461, 4.728, 15.865], [1.048, 6.067, 12.75], [1.221, 1.755, 23.235], [9.536, 7.073, 19.387], [1.221, 3.222, 21.844], [1.223, 7.005, 23.23], [4.313, 9.893, 17.678], [1.829, 5.985, 18.006], [2.723, 5.709, 13.953], [6.48, 0.464, 23.608], [4.724, 3.216, 21.842], [2.973, 5.712, 23.596], [9.977, 9.592, 22.137], [8.22, 5.748, 21.653], [2.972, 4.335, 22.131], [8.221, 3.221, 21.846], [1.215, 5.745, 21.65], [4.637, 1.834, 18.031], [7.609, 1.439, 17.656], [8.046, 4.316, 17.925], [8.23, 0.884, 19.564], [10.072, 0.144, 17.463], [2.974, 8.152, 23.662], [2.854, 4.19, 20.011], [4.977, 0.467, 19.577], [6.41, 4.831, 19.9], [6.474, 5.713, 23.61], [9.763, 9.883, 19.992], [6.474, 8.154, 23.667], [0.926, 2.507, 15.75], [6.48, 9.588, 22.139], [8.232, 0.497, 21.655], [1.079, 2.836, 19.441], [8.443, 5.474, 19.503], [6.472, 4.339, 22.136], [9.369, 2.772, 15.861], [9.972, 2.906, 23.664], [2.974, 0.463, 23.604], [8.226, 7.002, 23.238], [2.973, 2.904, 23.662], [4.801, 4.388, 17.863], [9.742, 2.117, 19.708], [1.226, 8.472, 21.84], [9.97, 5.714, 23.606], [2.977, 9.588, 22.137], [0.546, 10.192, 18.849], [3.978, 0.856, 16.725], [2.423, 1.218, 16.145], [3.418, 9.651, 20.017], [7.52, 8.454, 12.3], [4.775, 7.052, 17.84], [5.368, 4.123, 14.647], [4.594, 5.643, 15.264], [1.113, 5.75, 16.425], [5.596, 2.605, 11.584], [10.438, 3.999, 11.857], [10.385, 0.642, 14.699], [9.451, 4.935, 14.172], [1.269, 8.588, 18.564], [5.522, 6.87, 16.198], [6.846, 0.017, 10.762], [6.068, 9.874, 14.981], [2.033, 6.876, 15.419], [1.567, 6.383, 11.065], [7.606, 9.813, 15.756], [3.029, 2.34, 13.475], [5.221, 8.367, 15.319]]}, "structure_after_r2SCAN": {"cell_angstrom": [10.5, 10.5, 29.0], "elements": "O O Si O O O O Si Si O O Si O O O Si O O Si Si Si O O Si O O O Si O O Si Si O O O O O Si Si O O O Si Si O O Si O O Si O O O O O O O O O Si O Si Si O O O O Si Si O O Si O Hf O Hf O Hf Hf O O Hf Hf O O O O Hf O O O O O O O Hf O Hf O Hf O Hf O O Hf O O Hf O O O Hf O Hf O O O O O Hf O O O Hf O O O O Hf Hf O Hf Hf Hf O O O Hf O O O O O Hf Ge Ge O O O O Ge O Ge O O O O O Ge O Ge O Be O Be O", "tags": "0111010001010011100100100000110011000100101011101110101000011010111101111122111211212222112221121111121221112222222211111211121212211212222112221111111111111111111111", "positions_angstrom": [[2.293, 9.936, 7.309], [9.806, 1.481, 12.26], [6.385, 9.614, 12.043], [2.742, 5.426, 10.909], [10.026, 10.475, 7.514], [3.892, 6.828, 12.876], [7.614, 9.796, 6.205], [3.198, 8.731, 6.714], [0.568, 2.601, 8.782], [6.409, 4.424, 13.296], [9.346, 1.275, 5.417], [4.201, 1.819, 11.217], [1.461, 1.271, 8.789], [9.196, 4.045, 5.548], [6.45, 3.456, 15.829], [6.286, 6.417, 9.878], [9.953, 8.488, 11.413], [6.15, 9.936, 8.361], [1.002, 10.329, 8.208], [10.058, 5.3, 12.734], [3.392, 6.002, 7.59], [3.493, 7.612, 7.867], [1.544, 4.387, 15.296], [0.441, 7.893, 5.914], [5.853, 1.203, 6.399], [0.282, 7.858, 7.556], [1.754, 5.787, 7.657], [6.083, 5.442, 6.856], [8.912, 6.221, 12.094], [6.402, 10.504, 13.39], [0.398, 6.431, 8.366], [9.341, 2.633, 6.338], [4.906, 7.163, 10.349], [3.352, 2.932, 10.471], [2.081, 8.043, 5.642], [0.166, 2.857, 7.24], [4.703, 9.292, 6.232], [2.858, 4.283, 9.799], [6.062, 10.117, 6.744], [10.09, 9.16, 5.333], [6.315, 5.028, 10.714], [6.029, 2.026, 8.86], [3.986, 7.757, 11.558], [9.2, 10.286, 6.109], [0.949, 9.527, 9.625], [1.385, 3.87, 9.282], [0.465, 0.892, 13.211], [9.614, 5.577, 7.77], [1.14, 10.169, 12.377], [6.549, 3.834, 11.758], [9.794, 2.427, 9.782], [6.267, 6.156, 8.299], [4.851, 9.066, 11.969], [4.55, 5.86, 6.389], [3.568, 1.29, 12.561], [10.116, 6.56, 5.402], [7.469, 5.895, 6.083], [5.995, 3.833, 6.86], [8.076, 2.392, 7.317], [5.896, 0.528, 9.523], [4.42, 0.592, 10.17], [9.087, 5.544, 6.194], [9.504, 2.768, 11.324], [3.85, 4.76, 8.56], [1.47, 2.141, 13.683], [2.314, 8.052, 11.264], [7.661, 7.285, 10.111], [0.952, 9.085, 11.152], [6.465, 2.39, 7.342], [8.002, 3.218, 11.56], [0.491, 6.534, 9.939], [8.566, 7.637, 11.424], [3.043, 6.944, 19.908], [6.328, 3.136, 18.104], [4.736, 0.423, 21.629], [8.228, 1.685, 23.208], [0.978, 3.242, 17.592], [0.968, 6.439, 19.655], [4.385, 5.39, 19.383], [6.474, 2.836, 23.636], [10.259, 4.597, 19.927], [8.772, 0.748, 16.114], [9.974, 4.27, 22.105], [1.662, 0.899, 18.966], [4.735, 5.672, 21.623], [9.981, 0.394, 23.582], [1.224, 0.428, 21.624], [4.73, 6.932, 23.205], [7.113, 6.256, 16.08], [4.975, 0.751, 15.382], [9.984, 8.085, 23.635], [8.231, 8.401, 21.821], [4.733, 8.399, 21.816], [6.565, 9.794, 19.879], [3.732, 3.642, 13.973], [4.729, 1.685, 23.208], [6.481, 1.932, 19.819], [3.246, 8.318, 18.479], [9.903, 5.753, 16.705], [8.429, 4.695, 15.834], [1.026, 6.058, 12.733], [1.226, 1.685, 23.206], [9.582, 6.995, 19.374], [1.225, 3.152, 21.815], [1.227, 6.936, 23.201], [4.291, 9.849, 17.655], [1.852, 5.96, 17.936], [2.714, 5.699, 13.908], [6.484, 0.394, 23.579], [4.728, 3.146, 21.813], [2.977, 5.643, 23.567], [9.981, 9.522, 22.108], [8.224, 5.678, 21.624], [2.976, 4.266, 22.102], [8.225, 3.151, 21.817], [1.219, 5.676, 21.621], [4.618, 1.785, 18.033], [7.566, 1.426, 17.623], [8.035, 4.28, 17.896], [8.25, 0.78, 19.491], [9.862, 0.058, 17.564], [2.978, 8.083, 23.633], [2.821, 4.166, 19.982], [4.996, 0.391, 19.547], [6.408, 4.752, 19.872], [6.479, 5.643, 23.581], [9.777, 9.789, 20.004], [6.478, 8.084, 23.638], [0.885, 2.52, 15.733], [6.484, 9.518, 22.11], [8.236, 0.427, 21.626], [1.049, 2.768, 19.42], [8.459, 5.425, 19.466], [6.477, 4.27, 22.107], [9.331, 2.738, 15.856], [9.976, 2.836, 23.635], [2.978, 0.393, 23.575], [8.23, 6.932, 23.209], [2.977, 2.834, 23.633], [4.777, 4.33, 17.848], [9.72, 2.048, 19.714], [1.23, 8.402, 21.811], [9.974, 5.644, 23.577], [2.981, 9.518, 22.108], [0.514, 10.105, 18.818], [3.906, 0.828, 16.736], [2.341, 1.198, 16.192], [3.414, 9.59, 19.991], [7.492, 8.462, 12.33], [4.772, 7.008, 17.813], [5.336, 4.093, 14.628], [4.57, 5.619, 15.238], [1.092, 5.764, 16.366], [5.585, 2.574, 11.608], [10.416, 3.996, 11.846], [10.347, 0.604, 14.711], [9.464, 4.899, 14.169], [1.257, 8.537, 18.474], [5.504, 6.849, 16.157], [6.833, 0.015, 10.764], [5.977, 9.867, 14.949], [1.986, 6.886, 15.342], [1.545, 6.36, 11.057], [7.5, 9.821, 15.755], [3.003, 2.309, 13.452], [5.155, 8.343, 15.286]]}, "run_times": ["melt and quench of 2 cells with the learned potential PET-MAD, 64 runs (166 atoms): 2,776 to 7,722 s each on 4 vCPUs (AMD EPYC, Intel Xeon).", "r²SCAN relaxation, 128 runs (166 atoms): 108 to 814 s each on 16 vCPUs (AMD EPYC, Intel Xeon).", "HSE06 single point, 4 runs (166 atoms): 473 to 689 s each on 16 vCPUs (AMD EPYC)."]}